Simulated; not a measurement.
{"formula": "La2NiIrO6", "space_group": "P2_1/c", "property": "Mössbauer parameters", "of": {"nucleus": "193Ir"}, "method": {"name": "r²SCAN", "program": "dft", "known_error": "These runs use the DFT code's usual PAW data, as the ground state did."}, "notes": ["The hyperfine field rests on the calculated magnetic order, leaves out its orbital and dipolar parts, which can be as large, and isn't given as a value. It has hardly been tested at this nucleus, and may be several times off.", "Spin–orbit coupling is left out, which can move the gradients at and beside Ir. In our tests it moved some heavy elements' by next to nothing, and Bi's in Bi₂Se₃ by over half.", "The gradients are those of the magnetic state, whose order, uneven filling of the orbitals or slight distortion can give a site a gradient or an asymmetry that the structure's symmetry forbids.", "The gradient at Ir depends on how its open d shell is filled, which spin–orbit coupling, left out here, can change. In our tests on four salts of Fe with nearly degenerate d orbitals, the splittings were mostly 1.6 to 3 times too large.", "The remaining notes are on the crystal's structure and ground state.", "The magnetic orders were compared without spin–orbit coupling, which is strong on Ir, and can change which is lowest.", "r²SCAN+U can choose the wrong magnetic order, or give one to a crystal that really has none."], "caution": "The crystal's structure or ground state is in some doubt; see the notes after the results.", "values": {"sites": {"Ir": {"isomer_shift_mm_per_s": -1.11, "quadrupole_splitting_mm_per_s": -4.26, "Vzz_1e21_V_per_m2": -27.5, "asymmetry": 0.21, "Vzz_axis": "towards a neighbouring O", "contact_hyperfine_field_T": null}}}, "structure": {"cell": {"a": 5.576, "b": 5.687, "c": 9.589, "beta": 125.1}, "sites": [["La", "4e", 0.2354, 0.0517, 0.7487], ["Ni", "2a", 0, 0, 0], ["Ir", "2d", 0.5, 0, 0.5], ["O", "4e", 0.1549, 0.2056, 0.4521], ["O", "4e", 0.2572, 0.7121, 0.4553], ["O", "4e", 0.341, 0.0175, 0.2531]], "relaxed_in": "r²SCAN+U (U = 2.4 eV on Ni)", "starting_structure": "a calculated one from the Materials Project"}, "ground_state": {"method": "r²SCAN+U", "program": "dft", "energy_above_hull_meV_per_atom": 0, "magnetic_order": "ferrimagnetic"}, "notes_on_the_results": {"notes": ["The parameters are for atoms at rest. Velocities are for the γ ray of 73 keV. They are calculated without the U, on the structure and in the magnetic order that r²SCAN+U gave. The splitting has the sign of eQVzz, for the ground level's tabulated quadrupole moment Q of +751 mb (Stone, IAEA, INDC(NDS)-0833, 2021).", "At Ir the calculation gives a contact hyperfine field of +54.8 T, counted as positive along the crystal's net spin moment.", "By Löwdin's projections in the DFT code, Ir's d orbitals hold 7.05 electrons, and dxy + dx²−y² − (dxz + dyz)/2 − dz² is −0.49, with z along the axis of Vzz. These counts move charge from anions to cations, so they compare only between sites with like neighbours, and to about 0.03 electron. A positive imbalance makes Vzz more positive, but uneven p orbitals, which aren't counted, often outweigh it.", "The isomer shift is against Ir metal, from the density at the nucleus by a straight line that is fitted to the measured shifts of 7 sites. So few sites make the known error itself unsure, and five of them are complex ions, which we calculated in salts of our own choice.", "The remaining notes are on the crystal's structure and ground state.", "The electrons with a U may settle in several states, and this is the lowest that a search found in this cell.", "The crystal has moments on Ir, which has no U, and in our tests on such compounds so narrow a gap in r²SCAN+U was typically a seventh of HSE06's.", "We don't give the band gap with spin–orbit coupling, which is in doubt."]}, "run_times": {"this_property": ["r²SCAN single point with electric field gradients (20 atoms, 150 k-points, spin-polarised): 2.0 min on 4 vCPUs (Intel Xeon).", "r²SCAN single point (20 atoms, 36 k-points, spin-polarised): 43 s on 4 vCPUs (AMD EPYC).", "r²SCAN single point, 2 runs (20 atoms, 150 k-points, spin-polarised): 33 to 35 s each on 16 vCPUs (AMD EPYC).", "Together these used 29 vCPU-minutes."]}}